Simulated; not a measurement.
{"formula": "K2SiO3", "space_group": "P2_1/c", "property": "relaxed structure and ground state", "method": {"name": "BLYP", "program": "dft", "in_general": "The crystal is relaxed with density functional theory in a plane-wave PAW code, using BLYP, a GGA functional, with spin. DFT starts from a learned potential's guess (PET-MAD or PET-OMat) where that lies near the starting structure, and from the starting structure too where the guess goes far. A few collinear magnetic orders are tried wherever a moment survives, and the relaxation keeps the starting symmetry unless such an order lowers it. All this is at 0 K, for perfectly ordered crystals, without zero-point energy, spin–orbit coupling, a Hubbard U or long-range dispersion forces."}, "values": {"volume_Å3_per_atom": 18.36, "density_g_per_cm3": 2.33, "formation_energy_eV_per_atom": -2.417, "band_gap_eV": 3.61, "least_direct_gap_eV": 3.61, "magnetic_order": "none"}, "structure": {"cell": {"a": 6.367, "b": 13.591, "c": 16.132, "beta": 108.71}, "sites": [["K", "4e", -0.0115, 0.0954, 0.4191], ["K", "4e", 0.0756, 0.1392, 0.8644], ["K", "4e", 0.1346, 0.6691, 0.2988], ["K", "4e", 0.2782, 0.5812, 0.5235], ["K", "4e", 0.371, 0.5195, 0.7906], ["K", "4e", 0.4666, 0.679, 0.9822], ["Si", "4e", 0.1452, 0.1486, 0.6443], ["Si", "4e", 0.275, 0.135, 0.1159], ["Si", "4e", 0.4487, 0.2305, 0.2989], ["O", "4e", 0.0914, 0.6214, 0.8444], ["O", "4e", 0.1139, 0.0439, 0.1208], ["O", "4e", 0.118, 0.262, 0.5972], ["O", "4e", 0.3032, 0.7482, 0.6364], ["O", "4e", 0.2439, 0.0733, 0.5884], ["O", "4e", 0.2762, 0.1829, 0.3437], ["O", "4e", 0.3366, 0.1646, 0.7454], ["O", "4e", 0.4079, 0.1245, 0.0459], ["O", "4e", 0.4637, 0.1547, 0.2167]], "relaxed_in": "BLYP", "starting_structure": "a measured one from the Crystallography Open Database", "before_relaxation": {"space_group": "P2_1/c", "cell": {"a": 6.27, "b": 12.808, "c": 15.788, "beta": 107.47}, "sites": [["K", "4e", 0.0203, 0.1136, 0.4194], ["K", "4e", 0.1092, 0.1185, 0.8619], ["K", "4e", 0.1189, 0.6938, 0.3005], ["K", "4e", 0.2738, 0.5856, 0.5283], ["K", "4e", 0.3442, 0.5062, 0.7802], ["K", "4e", 0.4253, 0.645, 0.9961], ["Si", "4e", 0.1718, 0.1206, 0.6372], ["Si", "4e", 0.2729, 0.1506, 0.1034], ["Si", "4e", 0.467, 0.245, 0.2875], ["O", "4e", 0.0604, 0.5869, 0.8501], ["O", "4e", 0.1018, 0.0627, 0.1131], ["O", "4e", 0.1327, 0.2363, 0.5846], ["O", "4e", 0.28, 0.7324, 0.655], ["O", "4e", 0.2825, 0.0426, 0.5838], ["O", "4e", 0.3049, 0.1966, 0.3375], ["O", "4e", 0.3492, 0.1441, 0.7373], ["O", "4e", 0.3991, 0.1306, 0.0325], ["O", "4e", 0.4681, 0.1689, 0.2026]]}}, "measured": ["Measured at an unlisted temperature: a = 6.270 Å, b = 12.808 Å, c = 15.788 Å and β = 107.47° (Revue de Chimie Minerale 18, 593, 1981; COD 1530995). The relaxed volume is 9.3% larger. In the measured cell, the relaxed fractional coordinates put the farthest atom 0.58 Å from its measured place. One K atom's 2 nearest Si in the measured crystal lie at a mean of 3.27 Å, and in the relaxed one the same atoms lie at a mean of 3.51 Å. One K atom's 6 nearest O in the measured crystal lie at a mean of 2.79 Å, and in the relaxed one the same atoms lie at a mean of 2.97 Å. Either the calculation or the measurement may be at fault, since published coordinates are often much less sure than the cell."], "notes_on_the_results": {"notes": ["Relaxed K₂SiO₃: space group P2_1/c, 72 atoms in the primitive cell, 18.36 Å³ per atom, 2.33 g/cm³", "Neighbours: K1 has 6 O (4 at 2.71 to 2.77 and 2 at 3.33 to 3.54 Å), 2 K at 3.49 and 3.51 Å and 2 Si at 3.50 and 3.52 Å [2 more O at 3.93 to 4.02 Å]. K2 has 6 O at 2.80 to 3.20 Å. K3 has 7 O at 2.66 to 3.33 Å [2 more O at 3.64 to 3.74 Å]. K4 has 6 O (5 at 2.65 to 2.90 and 1 at 3.40 Å), 1 Si at 3.30 Å and 1 K at 3.40 Å [1 more O at 3.92 Å]. K5 has 6 O at 2.61 to 3.00 Å. K6 has 5 O at 2.76 to 3.15 Å [1 more O at 3.48 Å]. Si1, Si2 and Si3 have 4 O at 1.62 to 1.71 Å [SiO₄ tetrahedron, angles 103 to 117°]. O1, O4, O6 and O8 have 1 Si at 1.62 to 1.63 Å and 5 K at 2.61 to 3.33 Å. O2 has 1 Si at 1.63 Å and 5 K at 2.74 to 2.90 Å. O3 has 2 Si at 1.69 and 1.70 Å (134° apart) and 4 K (1 at 2.83 and 3 at 3.40 to 3.54 Å). O5 has 1 Si at 1.62 Å and 4 K (1 at 2.70, 2 at 2.71 and 1 at 2.85 Å). O7 and O9 have 2 Si at 1.70 to 1.71 Å (130° apart) and 2 K at 2.66 to 2.93 Å. The shortest Si–Si distance is 3.09 Å.", "DFT ends in this structure from a learned potential's guess, which lay near the starting structure.", "Formation energy: −2.417 eV per atom, from bcc K (space group Im-3m), Si (space group Fd-3m) and O₂ molecules.", "Magnetism: no moments survive from a start with parallel spins.", "Band gap (BLYP): 3.61 eV, direct, at Γ."]}, "run_times": {"this_calculation": ["The learned potential PET-MAD, first guess at the structure, which DFT may not use (72 atoms): 20 s on 4 vCPUs (AMD EPYC).", "BLYP single point, 2 runs (72 atoms): 39 s (45 k-points) and 56 s (8 k-points, spin-polarised) on 16 vCPUs (Intel Xeon).", "BLYP relaxation (72 atoms, 8 k-points, 9 steps): 55 s on 16 vCPUs (AMD EPYC).", "BLYP single point with band energies, 2 runs (72 atoms, 8 k-points): 33 s (bands at 5 k-points) and 66 s (bands at 28 k-points) on 16 vCPUs.", "Together these used 68 vCPU-minutes."]}}